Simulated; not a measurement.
{"formula": "Pb5AuCl12", "space_group": "C2/m", "property": "Bader charges", "method": {"name": "r²SCAN+rVV10, with Bader's analysis of the density", "program": "our DFT code", "known_error": "In our tests on over 100 crystals, our DFT code's and VASP's mean charges of an element differed by 0.01 e in the median, and by about 0.3 e at most, in perchlorates, where our DFT code's match a calculation with all the electrons."}, "notes": ["Sites are numbered by element in the order of the structure's list, and are given only where an element's atoms differ by 0.05 e or more.", "A Bader charge is not an oxidation state: in a salt it's usually smaller, and in an alloy it also counts how the atoms share the space.", "Our own script averages the atoms' charges, and gives any maximum of the density on a bond between two like atoms of a non-metal or metalloid to those atoms.", "The values leave out spin–orbit coupling.", "The remaining notes are on the crystal's structure and ground state.", "Without a U, the gap in r²SCAN+rVV10 of a compound with moments on an open d shell can be several times too narrow.", "r²SCAN+rVV10 can choose the wrong magnetic order, or give one to a crystal that really has none."], "caution": "The crystal's structure or ground state is in some doubt; see the notes after the results.", "structure": {"cell": {"a": 7.684, "b": 12.871, "c": 11.23, "beta": 106.75}, "sites": [["Pb", "2a", 0, 0, 0], ["Pb", "4g", 0, 0.3349, 0], ["Pb", "4h", 0, 0.1582, 0.5], ["Au", "2d", 0, 0.5, 0.5], ["Cl", "4i", 0.1869, 0, 0.6465], ["Cl", "4i", 0.3816, 0, 0.1328], ["Cl", "8j", 0.1112, 0.171, 0.8634], ["Cl", "8j", 0.2042, 0.3635, 0.6137]], "relaxed_in": "r²SCAN+rVV10", "starting_structure": "a calculated one from the Alexandria database"}, "values": {"mean_charges_e": {"Pb": 1.33, "Au": 0.73, "Cl": -0.62}, "charges_of_unlike_sites_e": {"Cl1": -0.63, "Cl2": -0.66, "Cl3": -0.67, "Cl4": -0.53}, "mean_basin_volumes_Å3": {"Pb": 25.1, "Au": 21.4, "Cl": 31.3}}, "ground_state": {"method": "r²SCAN+rVV10", "program": "our DFT code", "energy_above_hull_meV_per_atom": 101, "magnetic_order": "antiferromagnetic", "kind_of_order_is_decided_in_this_method": false}, "notes_on_the_results": {"notes": ["The remaining notes are on the crystal's structure and ground state.", "The crystal's relaxation moved far from the starting structure.", "The magnetic order is undecided, since the lowest states are too close to rank with confidence. The spins lie 7.5 Å or more apart and hardly couple, so they would be paramagnetic at all but the lowest temperatures.", "The gap depends on the order: in r²SCAN+rVV10 and on the same k-points, another state, with a net moment of 1.0 μB per formula unit, has a gap that is 0.09 eV narrower.", "The ground state's band edges weren't searched for again with spin–orbit coupling, so its gap with that may be too wide."]}, "run_times": {"this_property": ["Our DFT code, r²SCAN+rVV10 single point with Bader charges (36 atoms, 48 k-points, spin-polarised): 1.9 min on 16 vCPUs (Intel Xeon)."]}}